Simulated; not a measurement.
{"formula": "CuGaTe2", "space_group": "I-42d", "property": "an insulator's quasiparticle gap, as photoemission measures it", "method": {"name": "G₀W₀, starting from the crystal as relaxed in r²SCAN+rVV10", "program": "dft", "settings": {"start": "r²SCAN"}, "as_run": ["G₀W₀ from r²SCAN, by the DFT code, on the structure that r²SCAN+rVV10 relaxed in the DFT code, with the screening's full dependence on frequency and without spin–orbit coupling or phonons."], "by_quantity": ["band gap, least direct gap: G₀W₀ from r²SCAN"], "in_general": "One step of many-body perturbation theory corrects a starting functional's band edges for screened exchange and correlation. Excitons, phonons and spin–orbit coupling, which usually lower absorption edges, are left out. Started from r²SCAN it averaged 0.1 eV above 24 simple solids' measured gaps, and started from HSE06 0.3, scattering by 0.2. Those tests extrapolated the basis, where this calculation takes the DFT code's correction for it, and their errors needn't hold where compact d or f levels form a band edge. The DFT code calculates the quasiparticle levels. Our own scripts extrapolate them in k-points, apply the DFT code's correction for the incomplete basis, interpolate the corrections onto the crystal's denser bands, and for heavy atoms may estimate spin–orbit coupling from its effect in r²SCAN."}, "notes": ["G₀W₀ from r²SCAN, by the DFT code, on the structure that r²SCAN+rVV10 relaxed in the DFT code, with the screening's full dependence on frequency and without spin–orbit coupling or phonons."], "caution": "Some of these results are doubtful; see the notes after them.", "values": {"band_gap_by_G₀W₀_from_r²SCAN_in_eV": 1.41, "least_direct_gap_by_G₀W₀_from_r²SCAN_in_eV": 1.41, "excess_of_the_least_direct_gap_over_the_band_gap_by_G₀W₀_from_r²SCAN_in_eV": 0}, "structure": {"cell": {"a": 6.002, "c": 11.954}, "sites": [["Cu", "4a", 0, 0, 0], ["Ga", "4b", 0, 0, 0.5], ["Te", "8d", 0.2382, 0.25, 0.125]], "relaxed_in": "r²SCAN+rVV10", "starting_structure": "a calculated one from the Materials Project"}, "notes_on_the_results": {"notes": ["Band gap by G₀W₀: 1.41 eV, direct, at Γ.", "In r²SCAN without rVV10, G₀W₀'s two edge states lie 0.79 eV apart. With bare exact exchange in place of r²SCAN's exchange and correlation they would lie 7.8 eV apart, so screening takes back 6.4 eV. The quasiparticles' weights Z are 0.73 at the top and 0.77 at the bottom.", "Convergence: 75 k-points, with the screening and the empty bands cut off at 100 eV, give an unconverged 1.17 eV between the final edge states. Extrapolating the mesh, from 32 and 75 points, changes that by +0.04 eV. The DFT code's own correction for the incomplete basis, taken from two further runs on that finer mesh, one without it and one with it and with the program's own choice of bands and screening cutoff, changes those states' separation by +0.21 eV. The numerical error is about ±0.25 eV, mostly from the basis. That error's share from the basis isn't measured for this crystal, but is taken as 40% of the correction, and at least 0.25 eV.", "The compact d levels of Cu converge very slowly with the basis in GW, so where they form a band edge, the gap rests on the DFT code's correction for that basis, and may be off by a few tenths of an eV. Spin–orbit coupling narrows r²SCAN's gap by 0.18 eV, and with its effect on each edge G₀W₀ would give about 1.23 eV."], "on_the_method": {"caveats": ["The compact d levels of Cu converge very slowly with the basis in GW, so where they form a band edge, the gap rests on the DFT code's correction for that basis, and may be off by a few tenths of an eV.", "The numerical error is about ±0.25 eV, mostly from the basis. That error's share from the basis isn't measured for this crystal, but is taken as 40% of the correction, and at least 0.25 eV."], "uncertainty_of_the_calculation": {"band gap": "0.25 eV"}}}, "run_times": {"this_calculation": ["G₀W₀@r²SCAN quasiparticle energies with their ground state (8 atoms, 32 k-points, 553 bands, 100 eV screening cutoff): 5.2 min on 4 vCPUs (AMD EPYC).", "G₀W₀@r²SCAN quasiparticle energies with their ground state (8 atoms, 75 k-points, 553 bands, 100 eV screening cutoff): 14 min on 16 vCPUs (Intel Xeon).", "G₀W₀@r²SCAN quasiparticle energies without the basis correction, with their ground state (8 atoms, 75 k-points, 553 bands, 100 eV screening cutoff): 1.9 min on 16 vCPUs (Intel Xeon).", "G₀W₀@r²SCAN quasiparticle energies with the basis correction, with their ground state (8 atoms, 75 k-points, 354 bands, 100 eV screening cutoff): 3.4 min on 16 vCPUs (Intel Xeon).", "r²SCAN+rVV10 single point with band energies, 2 runs (8 atoms, 5×5×5 k-mesh): 17 s (bands at 1 k-point) and 20 s (bands at 11 k-points) on 4 vCPUs (AMD EPYC).", "r²SCAN single point, 2 runs (8 atoms): 11 s (75 k-points) and 11 s (200 k-points) on 4 vCPUs (AMD EPYC).", "r²SCAN single point with band energies, 3 runs (8 atoms, 5×5×5 k-mesh): from 9 s (bands at 1 k-point) to 25 s (bands at 70 k-points) on 4 vCPUs (AMD EPYC), summing to 44 s.", "r²SCAN+SOC single point with band energies (8 atoms, 75 k-points, with a search for the band edges over many further k-points): 48 s on 16 vCPUs (AMD EPYC).", "Together these used 5.8 vCPU-hours."]}}